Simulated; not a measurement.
{"formula": "C14H18Br2I2N2", "space_group": "P-1", "property": "effective masses", "method": {"name": "r²SCAN+rVV10 without spin–orbit coupling or phonons, as the bare bands' conductivity masses, averaged over each edge's carriers at 300 K", "program": "The DFT code and BoltzTraP2 26.3.1"}, "notes": ["A carrier's mass is the harmonic mean over directions.", "The distance to the next band is the least at one k-point, among the states within 0.1 eV of the edge.", "A density-of-states mass gives the effective density of states at 300 K, and can lie under the conductivity mass where a band isn't parabolic.", "Spin–orbit coupling on its heavy atoms can change the masses markedly.", "Values are capped at 50 mₑ. A heavier mass is only rough, and the interpolation's noise can make it far too light.", "Coordinates of k are in the reciprocal axes of the conventional cell.", "The remaining notes are on the crystal's structure and ground state.", "In a crystal of molecules, the gap in r²SCAN+rVV10 was typically 35 to 45% narrower than by G₀W₀ in our tests.", "With spin–orbit coupling a gap in r²SCAN+rVV10 is usually too narrow, so it needn't be nearer the real one than the gap without."], "values": {"electron_mass_mₑ": 45, "electron_masses_by_direction_mₑ": {"at 12° from [1−11]": 19, "at 10° from [011]": "over 50", "at 24° from [110]": "over 50"}, "electron_density_of_states_mass_mₑ": 18, "effective_density_of_conduction_states_at_300_K_per_cm3": 1.9e+21, "conduction_bottom_at": "near k = (0.22, −0.2, 0.36)", "distance_to_the_next_conduction_band_eV": 0.4, "hole_mass_mₑ": 9.0, "hole_masses_by_direction_mₑ": {"at 6° from [110]": 3.8, "at 3° from [101]": 20, "at 9° from [1−1−1]": "over 50"}, "hole_density_of_states_mass_mₑ": 9.4, "effective_density_of_valence_states_at_300_K_per_cm3": 7.2e+20, "valence_top_at": "zone-boundary point k = (−0.5, 0.5, 0.5)", "distance_to_the_next_valence_band_eV": 0.04}, "structure": {"cell": {"a": 7.444, "b": 8.185, "c": 8.649, "alpha": 99.4, "beta": 102.04, "gamma": 114.75}, "sites": [["C", "2i", 0.1278, 0.7127, 0.1642], ["C", "2i", 0.1781, 0.3334, 0.3461], ["C", "2i", 0.1703, 0.8715, 0.3028], ["C", "2i", 0.1978, 0.1717, 0.3896], ["C", "2i", 0.238, 0.8732, 0.4657], ["C", "2i", 0.2692, 0.1784, 0.5535], ["C", "2i", 0.2869, 0.0272, 0.5924], ["H", "2i", 0.035, 0.3576, 0.9122], ["H", "2i", 0.017, 0.2944, 0.2809], ["H", "2i", 0.162, 0.6105, 0.212], ["H", "2i", 0.2227, 0.7622, 0.0842], ["H", "2i", 0.2325, 0.4462, 0.4583], ["H", "2i", 0.2708, 0.3837, 0.265], ["H", "2i", 0.2546, 0.7543, 0.4914], ["H", "2i", 0.3079, 0.3025, 0.6482], ["H", "2i", 0.3399, 0.03, 0.7202], ["N", "2i", 0.1473, 0.0184, 0.2686], ["I", "1a", 0, 0, 0], ["I", "1e", 0.5, 0.5, 0], ["Br", "2i", 0.3702, 0.6833, 0.8054]], "relaxed_in": "r²SCAN+rVV10", "starting_structure": "a measured one from the Crystallography Open Database"}, "ground_state": {"method": "r²SCAN+rVV10", "program": "dft", "energy_above_hull_meV_per_atom": 171, "magnetic_order": "none"}, "notes_on_the_results": {"notes": ["Electrons, whose edge lies at a point near k = (0.22, −0.2, 0.36): 19.1 mₑ at 12° from [1−11], 95 at 10° from [011] and 250 at 24° from [110], with a harmonic mean of 45.0. Their density-of-states mass, with all bands and valleys, is 17.6 mₑ. At the edge's own wavevector, the next band lies 0.51 eV higher. Among the states within 0.1 eV of the edge, that vertical distance falls to about 0.40 eV.", "Holes, whose edge lies at the zone-boundary point k = (−0.5, 0.5, 0.5): 3.78 mₑ at 6° from [110], 20.0 at 3° from [101] and 53 at 9° from [1−1−1], with a harmonic mean of 9.00. Their density-of-states mass, with all bands and valleys, is 9.35 mₑ. At the edge's own wavevector, the next band lies 0.17 eV lower. Among the states within 0.1 eV of the edge, that vertical distance falls to about 0.04 eV."], "on_the_method": {"known_error": "We have no test on crystals of molecules or on bands as narrow as its electrons' and holes', whose masses depend strongly on the functional, and whose real carriers often hop as small polarons."}}, "run_times": {"this_property": ["r²SCAN+rVV10 single point with band energies, 5 runs (38 atoms, 3×3×3 k-mesh): from 6 s (bands at 1 k-point) to 23 s (bands at 320 k-points) on 16 vCPUs, summing to 78 s.", "BoltzTraP2, band interpolation and Boltzmann transport (38 atoms, 4 bands, 316 irreducible k-points): 2 s on 4 vCPUs (AMD EPYC).", "Together these used 21 vCPU-minutes."]}}